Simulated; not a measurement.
{"formula": "La3Ir3O11", "space_group": "Pn-3", "property": "optical response and colour of a metal", "method": {"name": "r²SCAN", "program": "dft", "known_error": "In our tests on 21 metals, its reflectance near 633 nm missed the measured one by 4 percentage points in the median, but by 19 to 28 in copper, TiN and AuAl₂, and in an earlier test by 38 in VN."}, "notes": ["The spectrum is that of independent particles, without local fields or spin–orbit coupling. The free electrons' damping isn't calculated, but taken as 0.1 eV. The transitions between bands are smeared by 0.1 eV, and their lifetimes, which would smooth peaks and dips, are left out.", "A reflectance is a flat surface's at normal incidence, and the colour is that of its mirror reflection in daylight. They and ε are means over polarisations. The film is free-standing and has that mean ε, and the sunlight is AM1.5G. The sphere is far smaller than the wavelength, and a value for a range is a mean over photon energy. The dip is the lowest clear local minimum from 390 to 750 nm, and its place is only rough.", "These are the figures of the magnetic order that is given, and can change much with that order. The plasma energy and colour can be far off if the moments are false. r²SCAN misplaces the f levels of La, so the transitions from or to them are unreliable.", "The lowest plasmon is taken as the first energy at which ε₁ rises through zero with an ε₂ under 2, or under 5 if that zero is sharp. The strongest peak of energy loss can lie far higher. Over 8 eV ε₁ often grazes zero, so the plasmon can be many eV wide, and another zero could have counted. Its energy hasn't been tested against measurement.", "The remaining notes are on the crystal's structure and ground state.", "Without a U, r²SCAN can turn an insulating oxide or halide with moments into a metal.", "The magnetic orders were compared without spin–orbit coupling, which is strong on Ir, and can change which is lowest.", "r²SCAN can give a metal moments that are too large, or that the real one lacks, and can choose the wrong order."], "caution": "The crystal's structure or ground state is in some doubt; see the notes after the results.", "structure": {"origin_choice": 2, "cell": {"a": 9.501}, "sites": [["La", "4b", 0, 0, 0], ["La", "8e", 0.3863, 0.3863, 0.3863], ["Ir", "12g", 0.0926, 0.75, 0.25], ["O", "8e", 0.1444, 0.1444, 0.1444], ["O", "12f", 0.614, 0.25, 0.25], ["O", "24h", 0.042, 0.0852, 0.747]], "relaxed_in": "r²SCAN", "starting_structure": "a measured one from the Crystallography Open Database"}, "values": {"unscreened_plasma_energy_of_free_electrons_eV": 0.61, "lowest_plasmon_eV": 12.06, "interband_onset_eV": null, "reflectance_percent": {"450 nm": 20, "550 nm": 18, "633 nm": 12, "650 nm": 11}, "permittivity_at_633_nm": {"ε1": 4.1, "ε2": 0.85}, "dip_in_reflectance": {"wavelength_nm": 680, "reflectance_percent": 10}, "interband_ε2": {"0.5 eV": 20, "0.75 eV": 10, "1 eV": 7.9, "1.25 eV": 4.5, "1.5 eV": 3.5, "2 eV": 0.76, "3 eV": 2.0, "5 eV": 2.9}, "colour_CIELAB": {"L*": 48, "a*": -7, "b*": -6, "C*": 9}, "sunlight_absorbed_by_an_opaque_piece_percent": 78, "daylight_through_a_10_nm_film_percent": 84, "absorption_of_a_small_sphere_in_water_um2_per_um3": {"400 to 700 nm": 4.4, "700 to 1350 nm": 11}, "mean_interband_ε2_from_800_to_2500_nm": 8.0}, "ground_state": {"method": "r²SCAN", "program": "dft", "energy_above_hull_meV_per_atom": 0, "magnetic_order": "ferrimagnetic", "kind_of_order_is_decided_in_this_method": false}, "notes_on_the_results": {"notes": ["The mean ε₁ first rises through zero at 0.62 eV, but with an ε₂ of 13 that is too damped to count as a plasmon. The lowest zero that is sharp, or has little loss, is the plasmon at 12.06 eV.", "Up to 8 eV, the mean ε₂ of the transitions between bands has local peaks of 4.7 at 3.9 eV and 7.3 at 7.0 eV. It is already over 1 at 0.3 eV, the lowest energy that is looked at, so no onset is given. But it falls under 1 higher up. Counting only energies below 5 eV, it stays there longest from 1.90 eV, and that stretch ends at 2.25 eV. A clear window, in which it stays under 1 just above the plasmon, is looked for only where the plasmon lies under 5 eV.", "Between 0.5 and 5 eV, a small sphere of it in water absorbs with its most prominent peak at 1.12 eV, where its cross-section for each volume is 13 μm² per μm³ and ε is 1.1 + 5.6i. By 5 eV that cross-section has risen further, to 18. The sphere's plasmon needs ε₁ near −3.5 and a small ε₂.", "The remaining notes are on the crystal's structure and ground state.", "The magnetic order is undecided, since the lowest states are too close to rank with confidence.", "Spin–orbit coupling takes the ground state's largest spin moment from 0.44 to 0.14 μB."]}, "run_times": {"this_property": ["r²SCAN single point with independent-particle optics (68 atoms, 108 k-points, 474 empty bands, spin-polarised): 4.0 h on 32 vCPUs (AMD EPYC)."]}}